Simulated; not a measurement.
{"formula": "PbZnCoF6", "space_group": "P-31c", "property": "refractive index and optical absorption", "method": {"name": "r²SCAN+U by independent particles, moved to HSE06's gap, without excitons, local fields, phonons or spin–orbit coupling", "program": "dft", "known_error": "We have no test on magnets, and in our tests on 54 other crystals with direct gaps over 1.2 eV, it missed the refractive index measured below the gap by 3% on average."}, "notes": ["In a magnet one shift for all transitions is crude, and those within an ion's own shell, which colour many such crystals, are missing. If p, d or f levels of Pb form a band edge, spin–orbit coupling mixes them, which can brighten a weak or forbidden transition, though not one that parity forbids, and can shrink the spread between polarisations.", "Spin–orbit coupling, which is left out, narrows the band gap by an estimated 0.15 eV, and may move the onsets by as much.", "The onsets share the error of HSE06's gap. In our tests on 44 magnetic insulators of 3d metals, HSE06 missed the measured gap, mostly an edge of absorption, by 0.7 eV on average, and was usually too wide.", "Coordinates of k are in the reciprocal axes of the conventional cell.", "The remaining notes are on the crystal's structure and ground state.", "In our tests on five chlorides and bromides, the gap in r²SCAN with a U was up to 1.5 eV too narrow. We have tested no fluoride, whose gap may be several eV too narrow.", "With spin–orbit coupling a gap in r²SCAN+U is usually too narrow, so it needn't be nearer the real one than the gap without.", "r²SCAN+U can choose the wrong magnetic order, or give one to a crystal that really has none."], "caution": "The crystal's structure or ground state is in some doubt; see the notes after the results.", "structure": {"cell": {"a": 5.378, "c": 10.43}, "sites": [["Pb", "2b", 0, 0, 0], ["Zn", "2c", "1/3", "2/3", 0.25], ["Co", "2d", "2/3", "1/3", 0.25], ["F", "12i", -0.0018, 0.3633, 0.6445]], "relaxed_in": "r²SCAN+U (U = 2.3 eV on Co)", "starting_structure": "a calculated one from the Alexandria database"}, "values": {"refractive_index_at_long_wavelengths": 1.61, "electronic_permittivity": 2.6, "refractive_index_at_589_nm": 1.63, "birefringence_at_long_wavelengths": 0.001, "birefringence_at_589_nm": 0.0, "abbe_number": 45, "onset_of_direct_absorption_at_1_per_μm_eV": 5.42, "onset_above_band_gap_eV": 0.61, "onset_of_direct_absorption_at_10_per_μm_eV": 6.27, "direct_absorption_at_589_nm_per_μm": 0, "efficiency_of_an_ideal_solar_cell_0.5_μm_thick_by_direct_absorption_percent": 0.0}, "ground_state": {"method": "r²SCAN+U", "program": "dft", "energy_above_hull_meV_per_atom": 19, "magnetic_order": "ferromagnetic", "kind_of_order_is_decided_in_this_method": false}, "notes_on_the_results": {"notes": ["Every transition is moved up by 1.06 eV, which makes the least direct gap 5.00 eV, as in HSE06. The band gap in HSE06 is 4.81 eV, and without phonons nothing is absorbed between the two.", "The transition across r²SCAN+U's least direct gap, at a point near k = (0.66, −0.33, 0.18), is forbidden or nearly so: its Kane energy 2|p|²/m is under 0.01 eV. The first transition at that point whose mean Kane energy is 1 eV or more lies 1.86 eV higher.", "Direct absorption that is under 1 per μm, but can still matter in a thick piece, begins at the least direct gap of 5.00 eV.", "Some polarisation reaches 1 per μm at 5.39 eV, and at 5.70 eV all of them do, a spread of 0.32 eV. By axis, it is first reached at 5.39 eV across c and 5.70 eV along c. In between, the strongest absorption falls back to 1.8 per μm, at 5.70 eV.", "Up to 12 eV, the mean ε₂, smoothed by 0.1 eV, has a peak of 2.8 at 9.0 eV.", "The remaining notes are on the crystal's structure and ground state.", "The magnetic order is undecided, since the lowest states are too close to rank with confidence.", "The gap depends on the order: in r²SCAN+U and on the same k-points, another state, with opposed spins and no net moment, has a gap that is 0.10 eV wider."]}, "run_times": {"this_property": ["HSE06 single point with band energies (18 atoms, 32 k-points, bands at 1 k-point, spin-polarised): 49 s on 16 vCPUs (AMD EPYC).", "r²SCAN+U single point with independent-particle optics (18 atoms, 196 k-points, 154 bands, k·p interpolation between the k-points, spin-polarised): 23 s on 16 vCPUs (AMD EPYC).", "r²SCAN+U single point with independent-particle optics (18 atoms, 196 k-points, 1 k-point for the optics, 42 empty bands, spin-polarised): 17 s on 16 vCPUs (AMD EPYC).", "Together these used 24 vCPU-minutes."]}}